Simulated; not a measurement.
{"formula": "Zn3BeS4", "space_group": "I-42m", "property": "lattice thermal conductivity", "of": {"temperature_K": 300}, "method": {"name": "the phonons' Boltzmann equation with three-phonon, four-phonon and isotope scattering, and wave-like tunnelling between branches, on forces from r²SCAN", "program": "The DFT code, phono3py 4.13 and FourPhonon 1.3, with our own scripts for the force constants", "known_error": "In our test of r²SCAN near 300 K on 44 crystals that are bonded in three dimensions, it lay typically 13% above single crystals' measured values and 50% above polycrystals', and one in ten was off by a factor of 2."}, "notes": ["Zn and Be are ordered here on sites with like surroundings, over which a real sample may mix them at random. The conductivity is the ordered model's. Scattering by disorder is left out, so the disordered alloy's may be several times lower, above all where it mixes unlike masses.", "The conductivity is a mean over directions, for the perfect lattice as it is at 0 K, whether or not that survives to this temperature.", "The force constants were fitted to the forces in 140 randomly displaced supercells, with Born charges found by perturbation theory with r²SCAN.", "The strongest bonds set the cubic forces' share, which says little of a loosely held atom.", "The carriers' medians are weighted by the heat that each mode carries, and that of the free path needn't be the product of the other two. These medians follow whichever modes still carry the heat, so more scattering can raise them.", "Branches are counted from the lowest at each wavevector.", "The phonons' mesh has 1,210 wavevectors, and a listed mode's share of the heat is that of all its equivalent wavevectors together. The modes nearest Γ also stand for the longer waves that the mesh misses, so their shares, and those of the lowest frequencies, depend on the mesh.", "Tunnelling between branches is in the conductivity, and is left out of the shares of the heat and of the medians.", "The grains' walls are taken to scatter every phonon. The values by axis within one grain have the bulk crystal's tunnelling.", "An element's sites are numbered in the order in which the structure lists them.", "Wavevectors q are in the reciprocal axes of the conventional cell.", "The remaining notes are on the crystal's structure and ground state.", "The gap in r²SCAN is typically 20 to 30% too narrow, by our tests."], "structure": {"cell": {"a": 5.262, "c": 10.485}, "sites": [["Zn", "2a", 0, 0, 0], ["Zn", "4d", 0, 0.5, 0.25], ["Be", "2b", 0, 0, 0.5], ["S", "8i", 0.2329, 0.2329, 0.382]], "relaxed_in": "r²SCAN", "starting_structure": "a calculated one from the Alexandria database"}, "values": {"conductivity_W_per_m_K": 19, "conductivity_by_axis_W_per_m_K": {"a": 19, "b": 19, "c": 20}, "isotopically_pure_conductivity_W_per_m_K": 20, "conductivity_in_100_nm_grains_W_per_m_K": 6.3, "conductivity_by_axis_within_one_100_nm_grain_W_per_m_K": {"a": 6.5, "b": 6.5, "c": 5.8}, "frequency_below_which_heat_is_carried_in_100_nm_grains_cm-1": {"50%": 74, "90%": 129}, "percent_of_heat_by_the_lowest_three_branches_in_100_nm_grains": 76, "lattice_thermal_diffusivity_mm2_per_s": 9.7, "isochoric_heat_capacity_MJ_per_m3_K": 1.97, "heat_carriers": {"median_free_path_nm": 240, "median_speed_km_per_s": 3.2, "median_lifetime_ps": 73, "percent_of_heat_capacity_that_carries_half_the_heat": 0.38}, "frequency_below_which_heat_is_carried_cm-1": {"50%": 49, "90%": 94}, "percent_of_heat_by_frequency_cm-1": {"0 to 40": 40, "40 to 60": 22, "60 to 80": 21, "80 to 100": 8, "100 to 120": 4, "over 120": 5}, "percent_of_heat_by_branch": {"1": 34, "2": 27, "3": 30, "4": 2, "5": 2, "6": 2, "7 to 24": 4}, "modes_that_carry_the_most_heat": [{"branch": 3, "at": "q = (1/11, 0, 0)", "equivalent_wavevectors": 4, "frequency_cm-1": 32, "speed_km_per_s": 5.5, "lifetime_ps": 280, "percent_of_heat": 7.5}, {"branch": 3, "at": "q = (1/11, 0, 1/5)", "equivalent_wavevectors": 8, "frequency_cm-1": 52, "speed_km_per_s": 5.8, "lifetime_ps": 100, "percent_of_heat": 5.5}, {"branch": 1, "at": "q = (1/11, 0, 1/5)", "equivalent_wavevectors": 8, "frequency_cm-1": 23, "speed_km_per_s": 2.6, "lifetime_ps": 390, "percent_of_heat": 4.2}, {"branch": 2, "at": "q = (1/11, 0, 0)", "equivalent_wavevectors": 4, "frequency_cm-1": 21, "speed_km_per_s": 3.6, "lifetime_ps": 340, "percent_of_heat": 3.9}, {"branch": 1, "at": "q = (1/11, 0, 0)", "equivalent_wavevectors": 4, "frequency_cm-1": 21, "speed_km_per_s": 3.6, "lifetime_ps": 310, "percent_of_heat": 3.4}, {"branch": 3, "at": "q = (0, 0, 1/5)", "equivalent_wavevectors": 2, "frequency_cm-1": 36, "speed_km_per_s": 5.5, "lifetime_ps": 210, "percent_of_heat": 3.2}, {"branch": 2, "at": "q = (0, 0, 1/5)", "equivalent_wavevectors": 2, "frequency_cm-1": 23, "speed_km_per_s": 3.5, "lifetime_ps": 460, "percent_of_heat": 2.9}, {"branch": 1, "at": "q = (0, 0, 1/5)", "equivalent_wavevectors": 2, "frequency_cm-1": 23, "speed_km_per_s": 3.5, "lifetime_ps": 460, "percent_of_heat": 2.9}], "heat_capacity_weighted_anharmonic_linewidth_percent_of_frequency": 0.74, "cubic_forces_at_classical_thermal_displacements_percent_of_harmonic": 19, "four_phonon_percent_of_heat_carrying_phonons_scattering": 9, "tunnelling_percent_of_conductivity": 1}, "ground_state": {"method": "r²SCAN", "program": "dft", "energy_above_hull_meV_per_atom": 12, "magnetic_order": "none"}, "notes_on_the_results": {"notes": ["The conductivity would be 11% higher without four-phonon scattering, and unchanged in the relaxation-time approximation.", "Our own correction for the longest sound waves, which phono3py's mesh samples poorly, gives 18% of the conductivity.", "By the fitted force constants, the lowest optical mode at Γ is 105 cm⁻¹, moving the atoms mostly perpendicular to c, with 82% of its kinetic energy on Zn (46% on Zn1 and 36% on Zn2) and 18% on S; and the lowest mode of the waves that double the cell, at q = (1/2, 1/2, 0), is 78 cm⁻¹, moving the atoms mostly perpendicular to c, with 77% of its kinetic energy on Zn (77% on Zn2) and 23% on S.", "A separate calculation of its harmonic spectrum, by frozen waves, found no imaginary mode at its own wavevectors."]}, "run_times": {"this_property": ["Drawing of randomly displaced supercells: 2 s on 4 vCPUs (AMD EPYC).", "r²SCAN single point, 70 runs: from 5 s (24 atoms, 32 k-points) to 18 s (40 atoms, 12 k-points) on 16 vCPUs, summing to 10 min.", "r²SCAN single point, 74 runs: from 11 s (24 atoms, 18 k-points) to 27 s (32 atoms, 12 k-points) on 4 vCPUs (AMD EPYC), summing to 21 min.", "r²SCAN DFPT permittivity and Born charges with their ground state (8 atoms, 75 k-points, further k-points of its own for the field's response): 20 s on 4 vCPUs (Intel Xeon).", "phono3py and FourPhonon, phonon Boltzmann transport with three-phonon scattering and randomly sampled four-phonon processes, after a fit of force constants to given forces (8 atoms, 1,210 three-phonon q-points): 3.0 min on 16 vCPUs (AMD EPYC).", "Together these used 5.0 vCPU-hours."]}}